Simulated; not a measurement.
{"formula": "Li2HgBr4", "space_group": "I-4", "property": "spin–orbit splittings at the band edges", "method": {"name": "r²SCAN with spin–orbit coupling", "program": "dft", "known_error": "In our tests on 11 semiconductors with no atom heavier than tellurium, r²SCAN's split-off energies were typically 5% under the measured ones (in Carrier and Wei, arXiv:cond-mat/0403409), while its gaps are usually too narrow, and its spin splittings have had only one test against measurement (Sakano et al., arXiv:1205.3005)."}, "notes": ["The bands, and so the gap, were made self-consistent with spin–orbit coupling, with no atom moved.", "The remaining notes are on the crystal's structure and ground state.", "The gap of a halide in r²SCAN+rVV10 is typically 25 to 35% too narrow, by our tests.", "With spin–orbit coupling a gap in r²SCAN+rVV10 is usually too narrow, so it needn't be nearer the real one than the gap without."], "caution": "The crystal's structure or ground state is in some doubt; see the notes after the results.", "values": {"r²SCAN_gap_without_the_coupling_eV": 2.86, "r²SCAN_gap_with_the_coupling_eV": 2.72, "valence_top_at": "Γ", "conduction_bottom_at": "Γ", "valence_split_off_energy_eV": 0.43, "valence_spin_splitting_meV": 0, "valence_spin_splitting_coefficient_α_eV_Å": "under 0.05", "conduction_spin_splitting_meV": 0, "conduction_spin_splitting_coefficient_α_eV_Å": "under 0.05"}, "structure": {"cell": {"a": 5.794, "c": 11.667}, "sites": [["Li", "2a", 0, 0, 0], ["Li", "2c", 0, 0.5, 0.25], ["Hg", "2b", 0, 0, 0.5], ["Br", "8g", 0.2319, 0.2466, 0.8663]], "relaxed_in": "r²SCAN+rVV10", "starting_structure": "a calculated one from the Open Quantum Materials Database"}, "ground_state": {"method": "r²SCAN+rVV10", "program": "dft", "energy_above_hull_meV_per_atom": 36, "magnetic_order": "none"}, "notes_on_the_results": {"notes": ["Without the coupling, the valence edge at Γ has three levels within 76 meV. With it, the second pair of levels there lies 48 meV lower than the first, and the third 459 meV lower. That fits one threefold level which the crystal field has split, with a split-off energy of 430 meV, though the levels' orbitals weren't examined.", "Without the coupling, the conduction edge isn't a threefold level that lies clear of the other bands, so it gets no split-off energy.", "Spins at the valence edge: the band's two branches lie within 1 meV of each other. Near Γ they have no splitting that is linear in k, or one with a coefficient under 0.05 eV Å. The fit gives about 0.030, which is too small to be resolved here.", "Spins at the conduction edge: the band's two branches lie within 1 meV of each other. Near Γ they have no splitting that is linear in k, or one with a coefficient under 0.05 eV Å. The fit gives about 0.036, which is too small to be resolved here.", "The remaining notes are on the crystal's structure and ground state.", "Another structure of this formula, one built by analogy in space group Pnma, lies 8 meV per atom below the crystal."]}, "run_times": {"this_property": ["r²SCAN single point, 2 runs (7 atoms): 4 s (4×4×4 k-mesh) and 14 s (200 k-points) on 4 vCPUs.", "r²SCAN single point with band energies, 2 runs (7 atoms, 4×4×4 k-mesh): 4 s (bands at 3 k-points) and 9 s (bands at 62 k-points) on 4 vCPUs (AMD EPYC).", "r²SCAN+SOC single point with band energies (7 atoms, 4×4×4 k-mesh, with a search for the band edges over many further k-points): 8 s on 16 vCPUs (AMD EPYC).", "Together these used 4.2 vCPU-minutes."]}}